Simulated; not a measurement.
{"formula": "BaMo2O3(PO4)(P2O7)", "space_group": "Cc", "property": "magnetic ground state among collinear orders", "method": {"name": "r²SCAN+U (U = 2.7 eV on Mo)", "program": "dft", "known_error": "On oxides and halides with a U in our tests, it told rightly whether a magnet has a net moment or is an antiferromagnet in 158 of 184, missed measured ordered moments by 0.3 μB on average, and gave an order to 10 of 11 that really have none."}, "notes": ["The moments are spins alone, and a site's is that within a sphere whose radius is about 0.4 of its atom's shortest bond. That holds only a third to three quarters of a 4d or 5d ion's spin.", "A label such as Mo1 counts that element's sites, in the structure's order.", "The gap in r²SCAN+U may be too narrow, but a U on Mo or W can also open a gap in a crystal that is really a metal.", "A U can give moments to a compound with one d electron that really has none, as it does the metal SrVO₃, and VO₂, whose ions really pair."], "caution": "Some of these results are doubtful; see the notes after them.", "values": {"magnetic_order": "ferromagnetic", "kind_of_order_is_decided_in_this_method": false, "net_moment_μB_per_formula_unit": 1.0, "magnetisation_T": 0.043, "site_moments_μB": {"Mo1": 0.08, "Mo2": 0.4, "O7": -0.07, "O11": -0.09}, "list_of_orders": [{"order": "spins opposed in none of the Mo2–Mo2 pairs at 5.23 Å and all at 7.49 Å", "energy_meV_per_magnetic_atom": -0.8}, {"order": "spins opposed in half of the Mo2–Mo2 pairs at 5.23 Å and half at 7.49 Å", "energy_meV_per_magnetic_atom": -0.4}, {"order": "spins opposed in none of the Mo2–Mo2 pairs at 5.23 Å and half at 7.49 Å", "energy_meV_per_magnetic_atom": -0.3}, {"order": "spins opposed in all of the Mo2–Mo2 pairs at 5.23 Å and none at 7.49 Å", "energy_meV_per_magnetic_atom": -0.1}, {"order": "parallel spins", "energy_meV_per_magnetic_atom": 0}]}, "structure": {"cell": {"a": 13.122, "b": 9.698, "c": 8.674, "beta": 99.54}, "sites": [["Ba", "4a", -0.0012, 0.0435, -0.0025], ["Mo", "4a", 0.153, 0.3327, 0.3436], ["Mo", "4a", 0.3482, 0.1506, 0.1687], ["P", "4a", 0.0088, 0.4313, 0.0031], ["P", "4a", 0.2208, 0.1146, 0.8079], ["P", "4a", 0.2843, 0.3926, 0.6965], ["O", "4a", 0.0553, 0.3328, 0.1376], ["O", "4a", 0.0813, 0.2285, 0.439], ["O", "4a", 0.0916, 0.4944, 0.9193], ["O", "4a", 0.1136, 0.0628, 0.7481], ["O", "4a", 0.2226, 0.2757, 0.77], ["O", "4a", 0.2285, 0.4773, 0.2274], ["O", "4a", 0.2328, 0.2063, 0.2717], ["O", "4a", 0.2353, 0.1095, 0.9881], ["O", "4a", 0.2701, 0.3644, 0.5183], ["O", "4a", 0.3096, 0.0497, 0.7436], ["O", "4a", 0.383, 0.3087, 0.1153], ["O", "4a", 0.3976, 0.394, 0.7586], ["O", "4a", 0.4403, 0.1631, 0.3872], ["O", "4a", 0.4511, 0.046, 0.0703]], "relaxed_in": "r²SCAN+U (U = 2.7 eV on Mo)", "starting_structure": "a calculated one from the Materials Project"}, "ground_state": {"method": "r²SCAN+U", "program": "dft", "energy_above_hull_meV_per_atom": 0}, "notes_on_the_results": {"notes": ["By their coarse meshes of k-points, the list's energies can be several meV off.", "The lowest orders that were compared lie within 1 meV per magnetic atom of each other, so in this method the crystal would order only below about 10 K, if at all, unless other pairs of spins couple more strongly.", "The magnetic order is undecided, since the lowest states are too close to rank with confidence. One of them has opposed spins and no net moment, and the values are for another.", "No state is clearly lower than this one, of those found from ten collinear starts. The list's distances and energies, per magnetic atom, are from rougher runs with fewer k-points, on the structure relaxed from parallel spins. With the full k-points, and relaxed only where that promised a gain, the best other state lies 0.7 meV per magnetic atom lower. That is so slight that parallel spins are shown by convention. The gap depends on the order: in r²SCAN+U and on the same k-points, another state, with opposed spins and no net moment, has a gap that is 0.20 eV wider. The list leaves out further states, from 0.0 up. The atoms that count as magnetic here are half of the Mo.", "The electrons with a U may settle in several states, and this is the lowest that a search found in this cell."]}}